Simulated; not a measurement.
{"formula": "SrLa2WO7", "space_group": "P2_1/c", "property": "elastic stiffness", "method": {"name": "r²SCAN, from the stresses under strains of about 1% with the atoms relaxed, at 0 K", "program": "dft", "known_error": "In our tests of r²SCAN on semiconductors and insulators without moments, the bulk modulus was typically 6% from the measured one (167 crystals), and the shear modulus 4%, mostly too high (57)."}, "notes": ["The constants are the independent ones, in Voigt's notation, with x along a and y in the plane of a and b.", "The first three moduli are a polycrystal's, as Hill's means of Reuss's and Voigt's bounds, and they give the sound speeds and the Debye temperature. The hydrostatic bulk modulus is a single crystal's, in the limit of zero pressure. The minimum conductivity is Cahill's estimate of what vibrations alone would carry in the same solid fully disordered, at high temperature, and isn't the crystal's.", "An elastically stable crystal can still have unstable vibrations.", "The values leave out spin–orbit coupling.", "The remaining notes are on the crystal's structure and ground state.", "In a wide-gap oxide of Ti, V, Nb, Ta, Mo or W, the gap in r²SCAN is typically 0 to 15% below the measured edge of absorption, by our tests."], "values": {"bulk_modulus_GPa": 106, "shear_modulus_GPa": 53.2, "young_modulus_GPa": 137, "poisson_ratio": 0.28, "elastically_stable": true, "elastic_constants_GPa": {"C11": 159, "C12": 77.0, "C13": 84.2, "C22": 154, "C23": 67.6, "C33": 187, "C44": 47.0, "C55": 67.4, "C66": 69.2, "C15": -4.7, "C25": -3.6, "C35": -17.3, "C46": -5.1}, "density_g_per_cm3": 7.01, "hydrostatic_bulk_modulus_GPa": 105, "bulk_modulus_bounds_GPa": [105, 106], "shear_modulus_bounds_GPa": [51.6, 54.8], "universal_anisotropy_index": 0.33, "bulk_over_shear_modulus": 1.98, "young_moduli_along_x_y_z_GPa": [104, 112, 133], "linear_compressibilities_along_x_y_z_per_TPa": [3.05, 3.81, 2.7], "longitudinal_sound_speed_km_per_s": 5.02, "transverse_sound_speed_km_per_s": 2.75, "mean_sound_speed_km_per_s": 3.07, "debye_temperature_K": 377, "minimum_lattice_thermal_conductivity_W_per_m_K": 1.0}, "structure": {"cell": {"a": 8.849, "b": 5.786, "c": 12.675, "beta": 105.13}, "sites": [["Sr", "4e", 0.011, 0.0142, 0.365], ["La", "4e", 0.2991, 0.515, 0.4173], ["La", "4e", 0.4297, 0.014, 0.6306], ["W", "4e", 0.212, 0.0382, 0.1646], ["O", "4e", 0.0009, 0.5538, 0.3353], ["O", "4e", 0.1809, 0.2441, 0.0359], ["O", "4e", 0.1941, 0.7266, 0.5748], ["O", "4e", 0.2412, 0.1584, 0.7412], ["O", "4e", 0.259, 0.6139, 0.8022], ["O", "4e", 0.4359, 0.0533, 0.178], ["O", "4e", 0.4951, 0.2411, 0.4896]], "relaxed_in": "r²SCAN", "starting_structure": "a calculated one from the Materials Project"}, "ground_state": {"method": "r²SCAN", "program": "dft", "energy_above_hull_meV_per_atom": 0, "magnetic_order": "none"}, "run_times": {"this_property": ["r²SCAN relaxation in a fixed cell for the elastic constants, 9 runs (44 atoms, 36 k-points): from 26 s (3 steps) to 60 s (6 steps) on 16 vCPUs (AMD EPYC), summing to 7.0 min."]}}